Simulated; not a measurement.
{"step": "MoO2(acac)2* → MoO(acac)2* + O*", "covered_by": "NH*, 15 in the cell, or 9.0 a nm²", "abbreviations": {"acac": "acetylacetonate, C5H7O2"}, "face": "Mo(321)", "about": "Part of a network of reactions for the thermal atomic layer deposition of Mo on itself. The slab was cut from the crystal at rev-vdW-DF2's lattice (a = 3.149 Å), and is 8.2 Å thick, with its lowest 45% of atoms held. It has narrow (110) terraces, between close-packed steps. In rev-vdW-DF2's tests of this slab with Cl, CO and an adatom, a finer k-mesh than the energies' moved an energy of adsorption by up to 0.02 eV (0.9%), a wider cell (where the site was the same) by 0.010 eV (0.5%), and more held layers by 0.007 eV (0.4%), where the percentages are of those energies' mean size.", "method": "Plane-wave PAW DFT in our DFT code. rev-vdW-DF2 made the structures and vibrations, from starts that learned potentials proposed, and r²SCAN+rVV10, optB88-vdW and RPBE are single points on those structures. optB88-vdW is close kin to rev-vdW-DF2, so their agreement shows little. RPBE has no dispersion, so it binds large fragments too weakly, to the slab and to each other. A star marks what is adsorbed. Energies are electronic, with no zero-point energy unless they say so. PET-MAD ran with D3 dispersion. The slab is Mo99, with its lowest 45 atoms held, in a cell of 1.67 nm² by 30 Å, with a dipole correction. Its k-mesh is 2×2 shifted for structures and 2×2 shifted for energies, which are extrapolated from a Gaussian smearing of 0.2 eV. Each energy had a search for lower electronic states. rev-vdW-DF2's also tested for a magnet, and the other methods have spin only where it found one. In a bond or a structure the slab's atoms are marked (s) and the layer's (l), and z is from the slab's highest atom under the layer alone. Atoms count as bonded within 1.22 times the sum of their covalent radii plus 0.1 Å, and hollows of different stacking aren't told apart. Wavenumbers are with the slab held still, so by the reduced mass the stretch of a bond to one of its atoms is too low, by up to about half where that atom is much the lighter. The layer is held still too, so the stretch of a heavy atom's bond to one of its light atoms can be several times too low. The layer's copies are spectators, and whatever the equation names is added to them. Every structure has that same count, which stay whole on the slab but are arranged anew, and its energy is taken against the layer alone, as its own search arranged it, which needn't be the lowest way. What is added can squeeze the spectators into the rest of a small cell, which can cost more than on a wide face at this coverage. Only a metal atom that is added, bare or in a complex, may bond to spectators, and not if one of its ligands is their like. Any other bond to one counts as another species, and so as another step. Whether such a layer would form, or last at a process's temperature, isn't tested here. Each reactant and product is at its lowest found, in a cell of its own with the whole layer. But MoO2(acac)2* was sought by landing the free molecule, so a lower form may lie behind a barrier. A path may pass through such a form, and the values still count from the given one.", "the_layer_alone_in_rev-vdW-DF2": {"copies_by_their_bonds": {"N to 3 Mo": 15}}, "search": "The learned potential PET-MAD began 18 scans and 40 guesses with the bonds half made, tried tops in 96 further arrangements of the spectators, and refined the lowest. A further search put DFT's top on the clean face among the spectators. Another search began from a low pose of MoO2(acac)2* that DFT had relaxed, and DFT also tried pulling that apart. DFT tried only the lowest few paths, and a lower one may exist. Moves between sites, of the spectators too, are taken to be faster than the step.", "known_errors": ["Against 15 barriers of small molecules on Ru, Rh, Ir and NiAl, derived from measurements (three are those of functionals that match molecular beams, one of them RPBE), the mean absolute error was 0.41 eV (46% of the mean size) in rev-vdW-DF2, 0.50 (55%) in r²SCAN+rVV10, 0.35 (39%) in optB88-vdW and 0.16 (18%) in RPBE. On average rev-vdW-DF2 put the 7 from the gas 0.56 eV (77%) too low, the 5 splittings on the surface 0.29 eV (31%) too low and the 3 recombinations 0.28 eV (22%) too high. In rev-vdW-DF2, 29 differences between them of over 0.2 eV (0.87 on average) were 58% off, and 86% had the right sign. So rev-vdW-DF2 missed our pass mark (0.2 eV and 25%, with differences under 50% off and 85% right in sign). RPBE met it. Trends between faces are barely tested. No measured case had a halogen, a precursor or a large ligand, or was on Mo or a silicide.", "In all 26 whole reactions that were checked against tabulated enthalpies (of metal halides, carbonyls and RuO₄), all four methods put the way from the gaseous precursor to the film too far uphill, by a mean 1.6 to 1.9 eV a molecule (47% to 57% of the mean size). Their spread doesn't show this error, and how it's shared among the steps is unknown.", "That check is of clean faces. Among spectators only two values were checked, water's binding among O on Ru and CO's barrier to burning among O on Rh (with 0.44 of a layer, against the measured 0.5), and the mean absolute error was 0.18 eV (20% of the mean size) in rev-vdW-DF2, 0.33 (37%) in r²SCAN+rVV10, 0.18 (21%) in optB88-vdW and 0.27 (30%) in RPBE. These are too few for a pass.", "A lower arrangement may exist. A fragment that is no step's reactant has seldom had such a start.", "Of 161 random states and tops on covered faces, a search twice as long from another seed found one lower by over 0.1 eV for 29 (18%), by 1.12 eV at most, and only a higher one for 25. It found one for 1 of the 2 that had none.", "In 14 random cases with no spin in the narrower cells, VASP's r²SCAN+rVV10 gave the saddles' heights over their two ends within 0.008 eV of this program's on average (1.0% of their mean size), and 0.04 eV at worst."], "outcome": "The top is a saddle that was converged on DFT's forces, with a negative curvature along its mode. DFT relaxations from its two sides gave the structures before and after it. Those could stop at 0.05 eV/Å, so either may be a shelf and no true minimum.", "top_above_the_reactants_eV": {"covered": {"rev-vdW-DF2": 0.57, "r²SCAN+rVV10": 0.7, "optB88-vdW": 0.53, "RPBE": 0.6, "range": "0.17 eV, 28% of their mean size (0.17 eV without RPBE)"}, "clean": {"rev-vdW-DF2": 0.14, "r²SCAN+rVV10": 0.14, "optB88-vdW": 0.15, "RPBE": 0.15}}, "top_above_the_free_molecule_eV": {"covered": {"rev-vdW-DF2": -3.22, "r²SCAN+rVV10": -3.71, "optB88-vdW": -3.35, "RPBE": -0.11, "range": "3.60 eV, 139% of their mean size (0.49 eV without RPBE)", "signs": "agree"}, "clean": {"rev-vdW-DF2": -7.03, "r²SCAN+rVV10": -7.86, "optB88-vdW": -6.83, "RPBE": -3.39}}, "rise_of_the_top_from_the_clean_face_eV": {"rev-vdW-DF2": 3.81, "r²SCAN+rVV10": 4.15, "optB88-vdW": 3.47, "RPBE": 3.28, "range": "0.87 eV, 24% of their mean size (0.68 eV without RPBE)", "signs": "agree"}, "entrance": "PET-MAD pressed the molecule through the layer onto the slab and lifted it off in several ways, and DFT relaxed only the highest point of the lowest one or two, with the height of its centre held and springs that keep its bonds from stretching far, which can raise it. A point whose layer then moved by over 0.8 Å is passed over, so the easiest way in may be lower. It lay 3.0 Å from the slab, and at -0.87 eV against the free molecule in rev-vdW-DF2. So no clear barrier over the gas was seen, but the potential may hide one further in.", "rates": {"about": "By transition-state theory, at kT/h over the highest in free energy of the top and the two sides, with no tunnelling, diffusion or count of equivalent paths. Where two fragments meet, a constant is per site, and is to be multiplied by both coverages. The adsorbate's atoms vibrate harmonically on a rigid slab, with imaginary modes and those under 50 cm⁻¹ raised to that, which understates the entropy of what is loosely bound. They leave out the layer's own vibrations and the entropy of its arrangements. The products apart have no energy here, so no rise to them is counted.", "°C": [200, 300, 400], "forward": {"rev-vdW-DF2_zero_point_change_to_the_top_eV": -0.03, "rev-vdW-DF2_prefactor_over_the_top_at_300_°C_per_s": "5.5e+12", "log10_rate_constant_per_s": {"rev-vdW-DF2": [7.0, 8.0, 8.7], "r²SCAN+rVV10": [5.6, 6.9, 7.8], "optB88-vdW": [7.4, 8.4, 9.1], "RPBE": [6.7, 7.8, 8.6], "range": [1.8, 1.5, 1.3], "range_without_RPBE": [1.8, 1.5, 1.3]}}, "from_the_gas": {"about": "Of an ideal gas that is trapped at every collision, and then either leaves or takes this step, on 15 sites a nm². It assumes a free way to where the path begins, which may be a ready hole in the layer, so the real chance may be orders of magnitude lower.", "collisions_per_site_and_s_at_10_Pa": [4500.0, 4100.0, 3700.0], "log10_chance_per_collision_if_the_way_in_is_free": {"rev-vdW-DF2": [0.0, 0.0, 0.0], "r²SCAN+rVV10": [0.0, 0.0, 0.0], "optB88-vdW": [0.0, 0.0, 0.0], "RPBE": [-7.8, -8.0, -8.1], "range": [7.8, 8.0, 8.1], "range_without_RPBE": [0.0, 0.0, 0.0]}}}, "in_rev-vdW-DF2": {"apart": {"MoO2(acac)2*": "Mo to 2 Mo; C to 1 Mo; O to 1 Mo; O to 2 Mo; O to 3 Mo"}, "along_the_path": {"before": {"eV_against_the_top_on_the_structures_mesh": -0.23, "parting_Mo1–O31_Å": 2.08, "bonded": "Mo to 4 Mo; C to 1 Mo; O to 1 Mo; O to 2 Mo; O to 3 Mo"}, "top": {"eV_against_the_top_on_the_structures_mesh": 0.0, "parting_Mo1–O31_Å": 2.73, "bonded": "Mo to 4 Mo; C to 1 Mo; O to 1 Mo; O to 2 Mo; O to 3 Mo"}, "after": {"eV_against_the_top_on_the_structures_mesh": -0.12, "parting_Mo1–O31_Å": 3.33, "bonded": "Mo to 3 Mo; C to 1 Mo; O to 1 Mo; O to 2 Mo; O to 3 Mo"}}, "at_the_top": {"bonds_to_the_slab_Å": {"Mo1–Mo(s)": [2.61, 3.05, 3.06, 3.33], "C6–Mo(s)": [2.41], "O7–Mo(s)": [2.02], "O30–Mo(s)": [1.98, 2.1], "O31–Mo(s)": [2.01, 2.05, 2.16]}, "own_bonds_Å": {"C2–C6": 1.52, "Mo1–O7": 2.15, "C6–O7": 1.42, "C6–C8": 1.45, "C8–C10": 1.37, "C10–C11": 1.51, "Mo1–O15": 2.03, "C10–O15": 1.32, "C16–C20": 1.5, "Mo1–O21": 2.08, "C20–O21": 1.28, "C20–C22": 1.4, "C22–C24": 1.4, "C24–C25": 1.5, "Mo1–O29": 2.06, "C24–O29": 1.29, "Mo1–O30": 2.18}, "bader_charge_e": -2.52, "bader_charges_e": {"Mo1": 1.62, "C2": 0.03, "C6": 0.26, "O7": -1.05, "C8": -0.07, "C10": 0.62, "C11": 0.02, "O15": -1.14, "C16": 0.02, "C20": 0.74, "O21": -1.1, "C22": -0.05, "C24": 0.7, "C25": 0.01, "O29": -1.13, "O30": -1.04, "O31": -1.07}, "work_function_eV": {"the_layer_alone": 3.01, "with_it": 3.19}, "wavenumbers_cm-1": "87i 41 59 63 76 82 92 97 123 132 140 155 158 175 178 189 203 221 233 240 248 264 266 289 295 319 338 376 391 392 413 419 430 523 525 532 538 555 560 594 633 636 648 754 765 791 906 927 929 966 997 998 1006 1009 1011 1012 1014 1065 1174 1198 1209 1263 1343 1344 1348 1351 1353 1372 1414 1416 1419 1421 1422 1429 1433 1436 1487 1514 1546 2903 2921 2923 2946 2969 2977 2983 3002 3007 3022 3041 3045 3051 3110", "to_the_nearest_spectators_Å": ["H3–H(l) 1.83", "O29–H(l) 1.99", "C8–H(l) 2.22"], "structure_Å": "Mo1 0.00 0.00 1.80; C2 -4.29 0.57 2.87; H3 -4.68 1.38 2.22; H4 -3.94 1.02 3.81; H5 -5.14 -0.09 3.09; C6 -3.17 -0.24 2.23; O7 -2.06 0.60 1.92; C8 -2.89 -1.48 2.94; H9 -3.74 -1.89 3.48; C10 -1.72 -2.18 3.03; C11 -1.63 -3.47 3.82; H12 -0.87 -3.37 4.61; H13 -2.59 -3.73 4.27; H14 -1.30 -4.30 3.17; O15 -0.57 -1.83 2.47; C16 -0.33 1.01 6.05; H17 -0.49 2.10 5.95; H18 0.28 0.82 6.94; H19 -1.32 0.55 6.17; C20 0.32 0.49 4.79; O21 -0.35 0.71 3.72; C22 1.55 -0.19 4.86; H23 2.00 -0.32 5.85; C24 2.24 -0.69 3.76; C25 3.56 -1.40 3.93; H26 4.36 -0.84 3.41; H27 3.83 -1.50 4.99; H28 3.52 -2.40 3.47; O29 1.84 -0.58 2.53; O30 0.83 2.00 1.54; O31 1.21 -1.70 0.04; Mo(s) -0.46 -1.22 -0.96; Mo(s) 1.99 -0.03 -0.87; Mo(s) -2.45 0.22 -0.02; Mo(s) -0.11 1.70 -0.18; Mo(s) 2.20 2.75 0.13; Mo(s) 1.71 -2.87 -1.70; H(l) -3.79 2.26 0.89; H(l) 3.06 0.65 1.56; H(l) -3.66 -3.00 1.52"}}, "notes": ["MoO2(acac)2* is bound differently on the clean face (Mo to 6 Mo; O to 2 Mo (×3); C to 1 Mo; C to 3 Mo; H to 1 Mo; C to 2 Mo; O to 3 Mo), so the two faces' values are of unlike states.", "The two faces' tops are bound in unlike ways, so their difference includes a change of path."], "doubts": ["Some of these results are doubtful; see the notes after them."], "notes_on_the_results": {"doubts": ["In rev-vdW-DF2 1 of 5 starts of MoO2(acac)2* on the clean face didn't stay as they were. The lowest of those became MoO(acac)2* + O*, 1.25 eV above the given state, which may be short-lived."]}, "run_times": ["a search for a fragment's layers with the learned potential PET-MAD (171 atoms): 4,834 s on 16 vCPUs (Intel Xeon).", "anneals by molecular dynamics, and relaxations with a learned potential, and not DFT (129 atoms): 99 s on one shared H100.", "relaxations with a learned potential, and not DFT (129 atoms): 1 s on one shared H100.", "rev-vdW-DF2 relaxation of a slab in our DFT code, 5 runs (129 atoms): 117 to 256 s each on 16 vCPUs (AMD EPYC, Intel Xeon).", "rev-vdW-DF2 single point on a slab in our DFT code, with a search for lower electronic states, 4 runs (129 to 160 atoms): 97 to 1,608 s each on 16 vCPUs (AMD EPYC, Intel Xeon).", "a search for a fragment's poses with the learned potential PET-MAD (130 atoms): 2,681 s on 16 vCPUs (Intel Xeon).", "a search for a step's saddles with the learned potential PET-MAD, 4 runs (130 to 160 atoms): 2,154 to 6,005 s each on 16 vCPUs (AMD EPYC, Intel Xeon, Intel Xeon Platinum 8488C).", "a search for a fragment's poses among spectators with the learned potential PET-MAD (160 atoms): 2,917 s on 16 vCPUs (AMD EPYC).", "rev-vdW-DF2 search for a saddle and its ends in our DFT code, with the learned potential PET-MAD choosing the steps, 4 runs (160 atoms): 2,564 to 23,539 s each on 16 vCPUs (AMD EPYC, Intel Xeon).", "r²SCAN+rVV10 single point on a slab in our DFT code, with a search for lower electronic states, 2 runs (129 to 160 atoms): 478 to 598 s each on 16 vCPUs (AMD EPYC, Intel Xeon).", "optB88-vdW single point on a slab in our DFT code, with a search for lower electronic states, 2 runs (129 to 160 atoms): 99 s each on 16 vCPUs (AMD EPYC, Intel Xeon).", "RPBE single point on a slab in our DFT code, with a search for lower electronic states, 2 runs (129 to 160 atoms): 93 to 129 s each on 16 vCPUs (AMD EPYC, Intel Xeon).", "rev-vdW-DF2 relaxation of a held top in our DFT code, with the learned potential PET-MAD choosing the steps, 2 runs (160 atoms): 391 to 1,895 s each on 16 vCPUs (Intel Xeon).", "rev-vdW-DF2 force constants of an adsorbate by finite differences in our DFT code, 6 runs (160 atoms): 1,669 to 2,766 s each on 16 vCPUs (AMD EPYC, Intel Xeon)."]}